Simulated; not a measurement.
{"formula": "Sr2Au4SnSb3", "space_group": "P-4m2", "property": "plasma frequency and Fermi velocity", "method": {"name": "r²SCAN+rVV10", "program": "The DFT code and BoltzTraP2 26.3.1", "known_error": "In our tests on 28 metals, its plasma frequencies missed the measured ones by 13% in the median and were mostly too high, most of all in the magnets Fe and FeSn, at 1.7 and 2.6 times the measured."}, "notes": ["BoltzTraP2 interpolated the bands from 9840 irreducible k-points. The sums over the Fermi surface are at 300 K, without spin–orbit coupling. The plasma frequency is Drude's, unscreened. All electrons are taken to have one mean free path λ, which isn't calculated. Correlations that make electrons heavier are left out."], "structure": {"cell": {"a": 4.705, "c": 11.394}, "sites": [["Sr", "2g", 0, 0.5, 0.2361], ["Au", "1a", 0, 0, 0], ["Au", "1b", 0.5, 0.5, 0], ["Au", "2g", 0, 0.5, 0.6366], ["Sn", "1c", 0.5, 0.5, 0.5], ["Sb", "1d", 0, 0, 0.5], ["Sb", "2g", 0, 0.5, 0.8689]], "relaxed_in": "r²SCAN+rVV10", "starting_structure": "a calculated one from the Alexandria database"}, "values": {"plasma_frequency_eV": 3.47, "rms_fermi_velocity_1e5_m_per_s": 5.9, "resistivity_times_mean_free_path_1e-16_ohm_m2": 26.3, "lowest_plasma_frequency_eV": 3.03, "highest_plasma_frequency_eV": 3.67, "resistivity_times_mean_free_path_along_best_axis_1e-16_ohm_m2": 24.0, "resistivity_times_mean_free_path_along_worst_axis_1e-16_ohm_m2": 32.9}, "ground_state": {"method": "r²SCAN+rVV10", "program": "dft", "energy_above_hull_meV_per_atom": 58, "magnetic_order": "none"}, "notes_on_the_results": {"notes": ["The plasma frequency is 3.67 eV in the ab plane and 3.03 along c, with a root mean square of 3.47. On their own k-mesh, these sums have 0.33 states per eV and atom at the Fermi level.", "The resistivity times λ is 24.0 × 10⁻¹⁶ Ω m² in the ab plane and 32.9 along c, with a harmonic mean of 26.3."]}, "run_times": {"this_property": ["r²SCAN+rVV10 single point with band energies, 23 runs (10 atoms, 196 k-points): from 10 s (bands at 40 k-points) to 88 s (bands at 1,230 k-points) on 16 vCPUs (AMD EPYC), summing to 19 min.", "BoltzTraP2, band interpolation and Boltzmann transport, 5 runs (10 atoms, 5 bands): from 4 s (40 irreducible k-points) to 21 s (1,350 irreducible k-points) on 4 vCPUs (AMD EPYC), summing to 42 s.", "BoltzTraP2, band interpolation and Boltzmann transport, 2 runs (10 atoms, 5 bands): 75 s (3,570 irreducible k-points) and 7.8 min (9,840 irreducible k-points) on 32 vCPUs (AMD EPYC).", "Together these used 9.9 vCPU-hours."]}}